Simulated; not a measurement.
{"formula": "RbH2PO4", "space_group": "P2_1/c", "property": "lattice thermal conductivity", "of": {"temperature_K": 300}, "method": {"name": "harmonic phonons by finite displacements in r²SCAN", "program": "Our DFT code for the forces and phonopy 4.13 for the interpolation, with our own scripts for the force constants and sums", "known_error": "In our tests of r²SCAN, 11 of 136 crystals with a measured structure had an imaginary mode, and in 7 crystals whose lowest mode was at 20i to 73i cm⁻¹, VASP's lay within 9 cm⁻¹ of it."}, "notes": ["Wavevectors q are in the reciprocal axes of the conventional cell.", "The remaining notes are on the crystal's structure and ground state.", "The gap in r²SCAN is typically 20 to 30% too narrow, by our tests."], "caution": "Some of these results are doubtful; see the notes after them.", "values": {"conductivity_W_per_m_K": null}, "structure": {"cell": {"a": 7.604, "b": 6.19, "c": 9.521, "beta": 108.13}, "sites": [["Rb", "4e", 0.2694, 0.2351, 0.2905], ["H", "2a", 0, 0, 0], ["H", "2c", 0, 0, 0.5], ["H", "4e", 0.3567, 0.7264, 0.3335], ["P", "4e", 0.2365, 0.7458, 0.0188], ["O", "4e", 0.0821, 0.5923, 0.9289], ["O", "4e", 0.1601, 0.5211, 0.5084], ["O", "4e", 0.3254, 0.6689, 0.1751], ["O", "4e", 0.3943, 0.7439, 0.9439]], "relaxed_in": "r²SCAN", "starting_structure": "a calculated one from the Materials Project"}, "ground_state": {"method": "r²SCAN", "program": "our DFT code", "energy_above_hull_meV_per_atom": 9, "magnetic_order": "none"}, "notes_on_the_results": {"notes": ["No conductivity was calculated, since the Boltzmann equation needs every phonon to be real.", "There are imaginary modes at 8 of the 8 wavevectors that were calculated. The lowest calculated mode is 777i cm⁻¹ at q = (1/2, 0, 0). It has 73% of its kinetic energy on H and 18% on P. H moves furthest. So the crystal would distort at 0 K, unless zero-point motion prevents it. Heat can make such a structure stable, which harmonic phonons can't show.", "The remaining notes are on the crystal's structure and ground state.", "The crystal lies 9 meV per atom above another structure of this formula, one from the Materials Project in space group Fdd2."]}, "run_times": {"this_property": ["Our DFT code, r²SCAN single point (32 atoms, 32 k-points): 35 s on 4 vCPUs (Intel Xeon).", "Our DFT code, r²SCAN single point, 226 runs: from 5 s (32 atoms, 32 k-points) to 48 s (64 atoms, 16 k-points) on 16 vCPUs, summing to 82 min.", "Our DFT code, r²SCAN DFPT permittivity and Born charges with their ground state (32 atoms, 24 k-points, further k-points of its own for the field's response): 18 s on 16 vCPUs (AMD EPYC).", "phonopy, phonon spectrum and thermal properties from given force constants (32 atoms): 13 s on 4 vCPUs (AMD EPYC).", "phonopy, phonon density of states from given force constants (32 atoms): 6 s on 4 vCPUs (AMD EPYC).", "Together these used 22 vCPU-hours."]}}